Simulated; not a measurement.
{"material": "amorphous Sc₂O₃ on InGaAs₂", "family": "amorphous insulators on silicon, germanium and other cubic channels", "design": {"channel": "InGaAs2", "host": "Sc", "guest": null, "share": 0.5, "nitrogen": 0}, "what": "one periodic stack of amorphous Sc₂O₃ and InGaAs₂(001), with two interfaces", "formula": "Ga24In24Sc58As40O99", "method": "A stack is periodic, with two abrupt interfaces on InGaAs₂(001), and has no native oxide, interlayer, hydrogen or fixed charge. Both of the channel's faces end in Ga and In. The insulator has just enough extra anions to take the electrons of the faces' cut bonds. The channel is an unstrained, ordered cell of eight atoms, and not a random alloy. The insulator was melted and quenched between the faces by the learned potential PET-MAD, with every mass set to 25 u, under restraints that keep the channel whole, its back bonds free of anions, the anions apart and the film unpolarised. Then r²SCAN relaxed it for up to about eight steps at one k-point, with the channel's inner planes held, and lined up the two sides by the potentials at their atoms. The insulator's edges are medians over 6 cells of the glass alone, which PET-MAD quenched and r²SCAN relaxed. They are from PBE0 with 1/ε∞ of exact exchange, in one snapshot of PET-MAD's zero-point and 300 K vibrations. The channel's edges are HSE06's at r²SCAN's lattice, with the valence edge raised as spin–orbit coupling raises r²SCAN's. The code is our DFT code, but for the channel's lattice and spin–orbit shift and the glass's ε∞, which are VASP's.", "check_against_measurements": {"summary": "This method failed its check, against internal photoemission from one group on 12 channels and photoemission from seven groups on silicon. Between channels, a change in the insulator's conduction edge over the channel's valence edge was 0.68 eV off (root mean square), where 0.5 was allowed and predicting no change gives 0.70. A change of insulator was 0.69 eV off for electrons, against 0.64, and 0.87 for holes, against 0.92. Without silica, both were about twice as far off as predicting no change. Against internal photoemission, the conduction edges of insulators other than silica lay 0.5 eV too low on silicon, on average, and 0.5 eV too high on germanium. Barriers for holes were 0.7 eV too high on average, and Al₂O₃'s and HfO₂'s on silicon 0.9 to 2.3 eV too high. Nine of the alloy channels weren't compared, SiGe among them. The channel's gap, which the barrier for electrons subtracts, is unchecked, as are the density, the permittivity and the bonds.", "properties": {}}, "caveats": ["The potential feels no long-range field, and it sets where the ions near the interface end up, and so the interface's dipole. Melting eight pairs again in r²SCAN moved their mean barriers by up to 0.7 eV, and the standard errors leave that out.", "A stack has a gap if r²SCAN gives it over 0.3 eV at its one k-point. The others are averaged in, and the mean is unsound if they are the majority.", "By our own rule, a cell is partly crystallised if its cations' strongest Bragg peak is over half a perfect crystal's. Glassy ones have 0.15 to 0.4 of it, and some lie between.", "The hybrid's gaps of these glasses can miss those of real films by about 2 eV either way. Silica's is 9.9 eV against a measured 8.9 (Afanas'ev and Stesmans, 2000)."], "this_stack": {"electron_barrier_ev": 2.657, "hole_barrier_ev": 2.6, "r2scan_gap_at_one_k_point_ev": 1.366}, "mean_of_all_stacks": {"electron_barrier_ev": 2.674, "hole_barrier_ev": 2.582, "percent_with_a_gap": 100.0}, "partly_crystallised": false, "strongest_bragg_peak_of_the_cations": 0.22, "mean_atom_of_the_channel_faces": {"bonds_to_insulator_anions": 2.188, "bonds_to_insulator_cations": 0.25, "bonds_along_the_face": 0.0, "share_with_under_four_bonds": 0.188}, "largest_force_left_ev_angstrom": 0.044, "quench_ps": 14.1, "structure_from_learned_potential": {"lattice_angstrom": [[11.782, 0.0, 0.0], [0.0, 11.782, 0.0], [0.0, 0.0, 32.799]], "sites_fractional": [["Ga", 0.9732, 0.9986, 0.4542], ["In", 0.2809, 0.2873, 0.4399], ["Ga", 0.964, 0.4621, 0.4394], ["In", 0.2834, 0.804, 0.4596], ["Ga", 0.4797, 0.9941, 0.4616], ["In", 0.757, 0.2628, 0.4463], ["Ga", 0.4758, 0.5063, 0.4441], ["In", 0.7772, 0.7597, 0.4622], ["As", 0.1138, 0.3754, 0.3998], ["As", 0.3953, 0.1258, 0.4052], ["As", 0.1128, 0.8812, 0.4115], ["As", 0.3707, 0.6462, 0.4055], ["As", 0.6103, 0.3816, 0.402], ["As", 0.8836, 0.1266, 0.4026], ["As", 0.6174, 0.8715, 0.412], ["As", 0.8855, 0.6321, 0.4079], ["Ga", 0.9984, 0.2452, 0.3571], ["In", 0.2496, 0.0026, 0.3618], ["Ga", 0.0074, 0.753, 0.3614], ["In", 0.2523, 0.5099, 0.3584], ["Ga", 0.5036, 0.2506, 0.3581], ["In", 0.7435, 0.9934, 0.3615], ["Ga", 0.5052, 0.7555, 0.3616], ["In", 0.7498, 0.5037, 0.3593], ["As", 0.1151, 0.125, 0.3143], ["As", 0.385, 0.375, 0.3143], ["As", 0.1151, 0.625, 0.3143], ["As", 0.385, 0.875, 0.3143], ["As", 0.6151, 0.125, 0.3143], ["As", 0.885, 0.375, 0.3143], ["As", 0.6151, 0.625, 0.3143], ["As", 0.885, 0.875, 0.3143], ["Ga", 0.0, 0.0, 0.2694], ["In", 0.25, 0.25, 0.2694], ["Ga", 0.0, 0.5, 0.2694], ["In", 0.25, 0.75, 0.2694], ["Ga", 0.5, 0.0, 0.2694], ["In", 0.75, 0.25, 0.2694], ["Ga", 0.5, 0.5, 0.2694], ["In", 0.75, 0.75, 0.2694], ["As", 0.1151, 0.375, 0.2245], ["As", 0.385, 0.125, 0.2245], ["As", 0.1151, 0.875, 0.2245], ["As", 0.385, 0.625, 0.2245], ["As", 0.6151, 0.375, 0.2245], ["As", 0.885, 0.125, 0.2245], ["As", 0.6151, 0.875, 0.2245], ["As", 0.885, 0.625, 0.2245], ["Ga", 0.0, 0.25, 0.1796], ["In", 0.25, 0.0, 0.1796], ["Ga", 0.0, 0.75, 0.1796], ["In", 0.25, 0.5, 0.1796], ["Ga", 0.5, 0.25, 0.1796], ["In", 0.75, 0.0, 0.1796], ["Ga", 0.5, 0.75, 0.1796], ["In", 0.75, 0.5, 0.1796], ["As", 0.1151, 0.125, 0.1347], ["As", 0.385, 0.375, 0.1347], ["As", 0.1151, 0.625, 0.1347], ["As", 0.385, 0.875, 0.1347], ["As", 0.6151, 0.125, 0.1347], ["As", 0.885, 0.375, 0.1347], ["As", 0.6151, 0.625, 0.1347], ["As", 0.885, 0.875, 0.1347], ["Ga", 0.9994, 0.9989, 0.0864], ["In", 0.2541, 0.2454, 0.0904], ["Ga", 0.9999, 0.5023, 0.0889], ["In", 0.2437, 0.7525, 0.0857], ["Ga", 0.499, 0.9995, 0.09], ["In", 0.7602, 0.2419, 0.0885], ["Ga", 0.5, 0.5004, 0.0913], ["In", 0.7521, 0.7491, 0.0877], ["As", 0.1255, 0.3812, 0.0451], ["As", 0.3725, 0.106, 0.0458], ["As", 0.1195, 0.8903, 0.0365], ["As", 0.385, 0.6156, 0.0433], ["As", 0.6103, 0.3652, 0.0489], ["As", 0.8819, 0.1165, 0.0362], ["As", 0.6201, 0.8835, 0.0434], ["As", 0.8896, 0.6301, 0.0382], ["Ga", 0.0516, 0.2167, 0.0101], ["In", 0.2579, 0.01, 0.98], ["Ga", 0.9801, 0.7949, 0.9927], ["In", 0.3025, 0.4464, 0.9989], ["Ga", 0.4966, 0.2275, 0.0067], ["In", 0.7232, 0.9989, 0.9834], ["Ga", 0.4811, 0.772, 0.0057], ["In", 0.735, 0.4984, 0.0064], ["Sc", 0.7352, 0.0149, 0.516], ["O", 0.1924, 0.1649, 0.6465], ["Sc", 0.4468, 0.9153, 0.6307], ["Sc", 0.3758, 0.1083, 0.774], ["O", 0.2598, 0.3688, 0.8662], ["Sc", 0.6194, 0.8615, 0.8758], ["Sc", 0.9868, 0.052, 0.5544], ["O", 0.4757, 0.2432, 0.6294], ["O", 0.3911, 0.3968, 0.4711], ["Sc", 0.6022, 0.3484, 0.6071], ["Sc", 0.6436, 0.9579, 0.6852], ["Sc", 0.813, 0.1762, 0.6125], ["Sc", 0.6156, 0.6218, 0.9162], ["O", 0.3762, 0.8677, 0.9806], ["Sc", 0.4995, 0.3483, 0.7582], ["O", 0.3377, 0.261, 0.7971], ["O", 0.0394, 0.9308, 0.5948], ["O", 0.8202, 0.0227, 0.5738], ["O", 0.1276, 0.6583, 0.5866], ["Sc", 0.5735, 0.737, 0.5244], ["O", 0.8393, 0.5536, 0.6447], ["O", 0.4121, 0.2231, 0.7253], ["O", 0.218, 0.9122, 0.9228], ["O", 0.4528, 0.9363, 0.8866], ["Sc", 0.813, 0.3081, 0.5312], ["Sc", 0.9138, 0.8466, 0.8033], ["O", 0.7359, 0.6653, 0.5138], ["Sc", 0.216, 0.1259, 0.5147], ["Sc", 0.2503, 0.3129, 0.7354], ["O", 0.7277, 0.2906, 0.6479], ["O", 0.6057, 0.8715, 0.7364], ["O", 0.9584, 0.1754, 0.6452], ["O", 0.5492, 0.3813, 0.8168], ["O", 0.6104, 0.9535, 0.6235], ["O", 0.2619, 0.7351, 0.7232], ["O", 0.7412, 0.2641, 0.7825], ["O", 0.074, 0.9962, 0.6975], ["O", 0.4735, 0.7323, 0.781], ["O", 0.4832, 0.4934, 0.898], ["Sc", 0.7105, 0.4765, 0.6796], ["O", 0.2388, 0.0581, 0.8132], ["Sc", 0.6554, 0.7291, 0.7707], ["O", 0.3655, 0.4419, 0.7505], ["Sc", 0.9348, 0.9152, 0.7123], ["Sc", 0.1684, 0.9986, 0.6257], ["O", 0.1572, 0.3786, 0.7847], ["Sc", 0.0398, 0.7706, 0.6177], ["Sc", 0.8757, 0.8186, 0.913], ["O", 0.3336, 0.95, 0.75], ["Sc", 0.8087, 0.7166, 0.6663], ["Sc", 0.3019, 0.4269, 0.8101], ["Sc", 0.5376, 0.5492, 0.8342], ["O", 0.2489, 0.8056, 0.5221], ["Sc", 0.0925, 0.6985, 0.7232], ["O", 0.7338, 0.307, 0.8667], ["O", 0.3335, 0.0068, 0.5957], ["O", 0.8375, 0.7324, 0.7713], ["Sc", 0.5154, 0.6456, 0.6212], ["O", 0.8544, 0.9804, 0.7676], ["O", 0.9782, 0.7651, 0.6824], ["O", 0.8091, 0.1595, 0.498], ["O", 0.2722, 0.682, 0.9058], ["O", 0.2452, 0.8436, 0.847], ["O", 0.8512, 0.9207, 0.4799], ["O", 0.6118, 0.3483, 0.7131], ["Sc", 0.3254, 0.3753, 0.5326], ["Sc", 0.2603, 0.2542, 0.9266], ["Sc", 0.9994, 0.4769, 0.6773], ["O", 0.2403, 0.3371, 0.5899], ["Sc", 0.373, 0.7425, 0.8313], ["Sc", 0.522, 0.0815, 0.9227], ["O", 0.5346, 0.0942, 0.7944], ["O", 0.6755, 0.5197, 0.8685], ["O", 0.0931, 0.3454, 0.7064], ["O", 0.6768, 0.486, 0.9488], ["Sc", 0.3686, 0.915, 0.5388], ["O", 0.6671, 0.8724, 0.5423], ["O", 0.7417, 0.0761, 0.8294], ["O", 0.8493, 0.4174, 0.7143], ["O", 0.3528, 0.1013, 0.9327], ["Sc", 0.0606, 0.1705, 0.6959], ["O", 0.6656, 0.9731, 0.9215], ["Sc", 0.0747, 0.2577, 0.6068], ["O", 0.6785, 0.2205, 0.5691], ["O", 0.2346, 0.4303, 0.942], ["Sc", 0.5246, 0.1833, 0.6837], ["O", 0.0072, 0.226, 0.8124], ["O", 0.9289, 0.2294, 0.569], ["Sc", 0.6167, 0.4869, 0.5236], ["Sc", 0.2802, 0.0098, 0.8749], ["Sc", 0.1718, 0.9816, 0.7566], ["O", 0.5881, 0.4968, 0.638], ["O", 0.973, 0.8359, 0.8621], ["O", 0.873, 0.7483, 0.6009], ["O", 0.2665, 0.5266, 0.5449], ["O", 0.7223, 0.6295, 0.7111], ["O", 0.401, 0.3122, 0.9741], ["Sc", 0.3294, 0.1934, 0.6036], ["O", 0.88, 0.3838, 0.475], ["O", 0.3252, 0.0123, 0.4875], ["Sc", 0.3143, 0.512, 0.8971], ["Sc", 0.8437, 0.5666, 0.7556], ["O", 0.5759, 0.0737, 0.4964], ["Sc", 0.6687, 0.9901, 0.7826], ["O", 0.6557, 0.3324, 0.4963], ["Sc", 0.7446, 0.4198, 0.8223], ["O", 0.2049, 0.2811, 0.4973], ["Sc", 0.3871, 0.8022, 0.9243], ["O", 0.6706, 0.5662, 0.7899], ["O", 0.377, 0.1941, 0.5427], ["O", 0.5334, 0.5929, 0.4857], ["Sc", 0.7654, 0.2587, 0.7185], ["Sc", 0.7655, 0.6094, 0.5866], ["O", 0.2085, 0.8356, 0.6386], ["Sc", 0.1749, 0.2205, 0.828], ["O", 0.5953, 0.1381, 0.9759], ["O", 0.5111, 0.7185, 0.8695], ["O", 0.4608, 0.8464, 0.4889], ["O", 0.5857, 0.6123, 0.5666], ["O", 0.3549, 0.5743, 0.8338], ["O", 0.1866, 0.1509, 0.742], ["O", 0.0075, 0.5612, 0.736], ["O", 0.924, 0.2002, 0.7365], ["O", 0.5176, 0.7155, 0.9541], ["O", 0.5407, 0.2152, 0.8882], ["Sc", 0.998, 0.357, 0.7655], ["Sc", 0.6276, 0.2018, 0.8347], ["O", 0.0582, 0.0496, 0.498], ["O", 0.1549, 0.1725, 0.9728], ["Sc", 0.8698, 0.1473, 0.7955], ["O", 0.5025, 0.3826, 0.5535], ["O", 0.436, 0.7899, 0.5754], ["O", 0.6745, 0.1099, 0.7082], ["O", 0.4723, 0.0171, 0.6789], ["O", 0.0153, 0.748, 0.9392], ["O", 0.8009, 0.898, 0.6717], ["O", 0.1889, 0.1549, 0.8832], ["O", 0.8931, 0.4578, 0.7987], ["O", 0.679, 0.8505, 0.8174], ["O", 0.7291, 0.7469, 0.9016], ["Sc", 0.4193, 0.8177, 0.7308], ["Sc", 0.2776, 0.6997, 0.6633], ["Sc", 0.6157, 0.3749, 0.9033], ["O", 0.6739, 0.7242, 0.6264], ["Sc", 0.1866, 0.5019, 0.6066], ["Sc", 0.2814, 0.6819, 0.5629], ["O", 0.047, 0.848, 0.7614], ["O", 0.8631, 0.8855, 0.9701], ["O", 0.1411, 0.1208, 0.5707], ["O", 0.3424, 0.5992, 0.6187], ["Sc", 0.7428, 0.8771, 0.5975], ["O", 0.0452, 0.4182, 0.6221], ["Sc", 0.5499, 0.2242, 0.5276], ["O", 0.7497, 0.4477, 0.5633], ["O", 0.4443, 0.7693, 0.6676], ["O", 0.1357, 0.5945, 0.6677], ["Sc", 0.1377, 0.7897, 0.8938]]}, "structure_after_r2scan": {"lattice_angstrom": [[11.782, 0.0, 0.0], [0.0, 11.782, 0.0], [0.0, 0.0, 32.799]], "sites_fractional": [["Ga", 0.9749, 0.9952, 0.4543], ["In", 0.2738, 0.281, 0.4405], ["Ga", 0.9639, 0.4621, 0.4405], ["In", 0.2843, 0.8132, 0.4606], ["Ga", 0.4849, 0.9896, 0.4619], ["In", 0.7591, 0.2612, 0.447], ["Ga", 0.4663, 0.5059, 0.4491], ["In", 0.7715, 0.7621, 0.4539], ["As", 0.113, 0.376, 0.3999], ["As", 0.3959, 0.1247, 0.406], ["As", 0.1129, 0.8787, 0.4112], ["As", 0.3724, 0.6496, 0.4075], ["As", 0.6077, 0.3827, 0.4052], ["As", 0.887, 0.1276, 0.4032], ["As", 0.6151, 0.8757, 0.4093], ["As", 0.8897, 0.6301, 0.4058], ["Ga", 0.9985, 0.246, 0.357], ["In", 0.2497, 0.0023, 0.3622], ["Ga", 0.0093, 0.7527, 0.3605], ["In", 0.2541, 0.5119, 0.3596], ["Ga", 0.5037, 0.2521, 0.3593], ["In", 0.7465, 0.9977, 0.3611], ["Ga", 0.5044, 0.7542, 0.3611], ["In", 0.7476, 0.5011, 0.3603], ["As", 0.1151, 0.125, 0.3143], ["As", 0.385, 0.375, 0.3143], ["As", 0.1151, 0.625, 0.3143], ["As", 0.385, 0.875, 0.3143], ["As", 0.6151, 0.125, 0.3143], ["As", 0.885, 0.375, 0.3143], ["As", 0.6151, 0.625, 0.3143], ["As", 0.885, 0.875, 0.3143], ["Ga", 0.0, 0.0, 0.2694], ["In", 0.25, 0.25, 0.2694], ["Ga", 0.0, 0.5, 0.2694], ["In", 0.25, 0.75, 0.2694], ["Ga", 0.5, 0.0, 0.2694], ["In", 0.75, 0.25, 0.2694], ["Ga", 0.5, 0.5, 0.2694], ["In", 0.75, 0.75, 0.2694], ["As", 0.1151, 0.375, 0.2245], ["As", 0.385, 0.125, 0.2245], ["As", 0.1151, 0.875, 0.2245], ["As", 0.385, 0.625, 0.2245], ["As", 0.6151, 0.375, 0.2245], ["As", 0.885, 0.125, 0.2245], ["As", 0.6151, 0.875, 0.2245], ["As", 0.885, 0.625, 0.2245], ["Ga", 0.0, 0.25, 0.1796], ["In", 0.25, 0.0, 0.1796], ["Ga", 0.0, 0.75, 0.1796], ["In", 0.25, 0.5, 0.1796], ["Ga", 0.5, 0.25, 0.1796], ["In", 0.75, 0.0, 0.1796], ["Ga", 0.5, 0.75, 0.1796], ["In", 0.75, 0.5, 0.1796], ["As", 0.1151, 0.125, 0.1347], ["As", 0.385, 0.375, 0.1347], ["As", 0.1151, 0.625, 0.1347], ["As", 0.385, 0.875, 0.1347], ["As", 0.6151, 0.125, 0.1347], ["As", 0.885, 0.375, 0.1347], ["As", 0.6151, 0.625, 0.1347], ["As", 0.885, 0.875, 0.1347], ["Ga", 0.0005, 0.9976, 0.0865], ["In", 0.2537, 0.2448, 0.0904], ["Ga", 0.0004, 0.5012, 0.0892], ["In", 0.2456, 0.7504, 0.086], ["Ga", 0.5001, 0.9982, 0.0902], ["In", 0.7613, 0.2401, 0.0888], ["Ga", 0.5006, 0.4993, 0.0915], ["In", 0.7532, 0.7474, 0.0881], ["As", 0.1246, 0.3802, 0.045], ["As", 0.371, 0.1026, 0.0467], ["As", 0.1205, 0.8867, 0.0377], ["As", 0.3847, 0.6123, 0.0437], ["As", 0.6086, 0.3608, 0.05], ["As", 0.8817, 0.1136, 0.0366], ["As", 0.6213, 0.8814, 0.0447], ["As", 0.8901, 0.6269, 0.039], ["Ga", 0.0517, 0.2139, 0.0109], ["In", 0.2579, 0.0033, 0.9814], ["Ga", 0.9794, 0.7891, 0.9949], ["In", 0.3021, 0.4414, 0.9993], ["Ga", 0.4966, 0.223, 0.0076], ["In", 0.7245, 0.9943, 0.9844], ["Ga", 0.4834, 0.7684, 0.0073], ["In", 0.7363, 0.4923, 0.0083], ["Sc", 0.7401, 0.0051, 0.5157], ["O", 0.1945, 0.1563, 0.6474], ["Sc", 0.4581, 0.9117, 0.6317], ["Sc", 0.3829, 0.0995, 0.7731], ["O", 0.2658, 0.3564, 0.8676], ["Sc", 0.6193, 0.8541, 0.8775], ["Sc", 0.9919, 0.0422, 0.5553], ["O", 0.4775, 0.2433, 0.6309], ["O", 0.3866, 0.3865, 0.4715], ["Sc", 0.6088, 0.3381, 0.6082], ["Sc", 0.6498, 0.9505, 0.6876], ["Sc", 0.815, 0.1578, 0.613], ["Sc", 0.6159, 0.614, 0.918], ["O", 0.3795, 0.8643, 0.9822], ["Sc", 0.5037, 0.3367, 0.7605], ["O", 0.3446, 0.2512, 0.7975], ["O", 0.0419, 0.9213, 0.5967], ["O", 0.8255, 0.0108, 0.5743], ["O", 0.1405, 0.6547, 0.5886], ["Sc", 0.5787, 0.7288, 0.5219], ["O", 0.8478, 0.543, 0.6531], ["O", 0.4213, 0.2156, 0.7253], ["O", 0.22, 0.9038, 0.9249], ["O", 0.453, 0.9288, 0.8891], ["Sc", 0.8206, 0.2991, 0.5321], ["Sc", 0.931, 0.839, 0.8059], ["O", 0.7129, 0.6495, 0.4963], ["Sc", 0.2206, 0.1158, 0.5159], ["Sc", 0.257, 0.3046, 0.7363], ["O", 0.7133, 0.2496, 0.652], ["O", 0.6081, 0.8596, 0.7374], ["O", 0.96, 0.1693, 0.6468], ["O", 0.5518, 0.3727, 0.8189], ["O", 0.6236, 0.9436, 0.6244], ["O", 0.2724, 0.7209, 0.7236], ["O", 0.7484, 0.2574, 0.7853], ["O", 0.0805, 0.9907, 0.7], ["O", 0.4786, 0.7162, 0.7832], ["O", 0.484, 0.4862, 0.9008], ["Sc", 0.7125, 0.4767, 0.688], ["O", 0.2457, 0.0469, 0.8133], ["Sc", 0.6605, 0.7225, 0.7739], ["O", 0.3719, 0.4329, 0.7523], ["Sc", 0.9434, 0.9096, 0.7157], ["Sc", 0.1741, 0.9899, 0.626], ["O", 0.1629, 0.3672, 0.7863], ["Sc", 0.0457, 0.7614, 0.62], ["Sc", 0.8764, 0.8114, 0.9152], ["O", 0.3427, 0.9392, 0.7497], ["Sc", 0.8164, 0.7147, 0.6712], ["Sc", 0.307, 0.4163, 0.8117], ["Sc", 0.5413, 0.5409, 0.8353], ["O", 0.259, 0.7964, 0.5233], ["Sc", 0.1022, 0.6899, 0.7238], ["O", 0.7352, 0.3, 0.8695], ["O", 0.3407, 0.998, 0.5966], ["O", 0.8436, 0.724, 0.779], ["Sc", 0.5244, 0.6448, 0.6204], ["O", 0.8666, 0.97, 0.7715], ["O", 0.9856, 0.7599, 0.6849], ["O", 0.8115, 0.1525, 0.4986], ["O", 0.2724, 0.6716, 0.9097], ["O", 0.2486, 0.8318, 0.8499], ["O", 0.8508, 0.9154, 0.4772], ["O", 0.6191, 0.3448, 0.7158], ["Sc", 0.3307, 0.3653, 0.5332], ["Sc", 0.261, 0.2458, 0.9276], ["Sc", 0.0047, 0.469, 0.6799], ["O", 0.2443, 0.3271, 0.5913], ["Sc", 0.3761, 0.7321, 0.8329], ["Sc", 0.5218, 0.0737, 0.925], ["O", 0.5387, 0.0901, 0.796], ["O", 0.6753, 0.5112, 0.8707], ["O", 0.0976, 0.3369, 0.7086], ["O", 0.6774, 0.478, 0.951], ["Sc", 0.3787, 0.9052, 0.5401], ["O", 0.6816, 0.8567, 0.5418], ["O", 0.7449, 0.0683, 0.8307], ["O", 0.8526, 0.4075, 0.7181], ["O", 0.3543, 0.0957, 0.9358], ["Sc", 0.0662, 0.1631, 0.6969], ["O", 0.6666, 0.9665, 0.9232], ["Sc", 0.0777, 0.2493, 0.6078], ["O", 0.6857, 0.2137, 0.5701], ["O", 0.233, 0.4207, 0.9429], ["Sc", 0.5406, 0.1819, 0.6837], ["O", 0.0144, 0.2146, 0.8139], ["O", 0.934, 0.2173, 0.5701], ["Sc", 0.6262, 0.486, 0.524], ["Sc", 0.283, 0.9975, 0.876], ["Sc", 0.1811, 0.9734, 0.7573], ["O", 0.6174, 0.4947, 0.6365], ["O", 0.9789, 0.8281, 0.8655], ["O", 0.8763, 0.7301, 0.6054], ["O", 0.2622, 0.5122, 0.5465], ["O", 0.73, 0.6275, 0.717], ["O", 0.4019, 0.3089, 0.9755], ["Sc", 0.3344, 0.186, 0.6049], ["O", 0.8835, 0.3799, 0.4759], ["O", 0.3266, 0.9989, 0.4872], ["Sc", 0.3155, 0.5031, 0.8985], ["Sc", 0.8534, 0.5616, 0.7607], ["O", 0.5796, 0.0661, 0.4982], ["Sc", 0.6708, 0.9865, 0.7826], ["O", 0.6619, 0.3283, 0.498], ["Sc", 0.7492, 0.4117, 0.8249], ["O", 0.2059, 0.2703, 0.499], ["Sc", 0.3878, 0.7932, 0.9262], ["O", 0.6769, 0.5565, 0.7928], ["O", 0.3819, 0.1863, 0.5436], ["O", 0.5, 0.5786, 0.497], ["Sc", 0.7714, 0.2471, 0.7216], ["Sc", 0.7663, 0.5821, 0.5992], ["O", 0.2088, 0.8297, 0.6422], ["Sc", 0.1826, 0.2095, 0.8287], ["O", 0.5958, 0.1327, 0.9778], ["O", 0.5106, 0.7106, 0.8721], ["O", 0.4715, 0.843, 0.49], ["O", 0.6104, 0.6138, 0.568], ["O", 0.3561, 0.5645, 0.8362], ["O", 0.197, 0.1428, 0.7427], ["O", 0.0125, 0.5562, 0.7378], ["O", 0.9294, 0.1898, 0.7386], ["O", 0.5196, 0.7097, 0.9563], ["O", 0.5423, 0.2071, 0.8904], ["Sc", 0.0026, 0.3455, 0.7682], ["Sc", 0.6314, 0.1936, 0.8372], ["O", 0.0613, 0.0391, 0.4989], ["O", 0.1549, 0.1663, 0.9744], ["Sc", 0.8751, 0.1369, 0.7976], ["O", 0.5107, 0.376, 0.5551], ["O", 0.445, 0.7806, 0.5768], ["O", 0.679, 0.0946, 0.7181], ["O", 0.4855, 0.0179, 0.6778], ["O", 0.0153, 0.7402, 0.9421], ["O", 0.8086, 0.8917, 0.6771], ["O", 0.1938, 0.1434, 0.8839], ["O", 0.9009, 0.4483, 0.8021], ["O", 0.6688, 0.8472, 0.8186], ["O", 0.7302, 0.7397, 0.9033], ["Sc", 0.4263, 0.803, 0.7322], ["Sc", 0.2847, 0.6924, 0.6629], ["Sc", 0.615, 0.367, 0.9056], ["O", 0.6788, 0.7182, 0.6336], ["Sc", 0.1923, 0.4936, 0.6072], ["Sc", 0.2917, 0.6678, 0.562], ["O", 0.0591, 0.8375, 0.7629], ["O", 0.8638, 0.8803, 0.9721], ["O", 0.146, 0.1099, 0.5719], ["O", 0.3529, 0.59, 0.6189], ["Sc", 0.7501, 0.8605, 0.5971], ["O", 0.0507, 0.4107, 0.624], ["Sc", 0.5568, 0.2198, 0.5285], ["O", 0.7578, 0.4377, 0.5654], ["O", 0.4495, 0.7654, 0.6677], ["O", 0.1409, 0.5883, 0.6688], ["Sc", 0.1389, 0.7793, 0.8972]]}, "definitions": "The barrier for holes is the channel's valence edge less the insulator's, and that for electrons is the insulator's conduction edge less the channel's. By our own rule, the glass's valence edge passes over one filled level for every 20 anions, which in oxides usually puts it 0.2 to 0.7 eV under the highest, and with nitrogen can put it further. Its conduction edge passes over up to as many empty levels that are spread over fewer than ten atoms.", "run_times": ["r²SCAN and HSE06 on the channel's crystal in our DFT code (8 atoms): 279 s on 16 vCPUs (AMD EPYC).", "melt, quench and vibrations of the glass with PET-MAD, 6 runs (105 atoms): 959 to 2,937 s each on 4 vCPUs (AMD EPYC, Intel Xeon).", "r²SCAN relaxation of the glass in our DFT code, 6 runs (105 atoms): 75 to 466 s each on 16 vCPUs (AMD EPYC, Intel Xeon).", "levels of the glass in our DFT code, once with HSE06 and twice with dielectric-dependent PBE0, 6 runs (105 atoms): 253 to 497 s each on 16 vCPUs (AMD EPYC).", "melt and quench of the insulator on the channel with PET-MAD, 10 runs (245 atoms): 587 to 1,402 s each on 16 vCPUs (AMD EPYC, Intel Xeon).", "r²SCAN relaxation of the stack in our DFT code, 10 runs (245 atoms): 255 to 1,276 s each on 16 vCPUs (AMD EPYC, Intel Xeon)."]}